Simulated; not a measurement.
{"formula": "KTlB2Br8", "space_group": "R-3", "property": "spin–orbit splittings at the band edges", "method": {"name": "r²SCAN with spin–orbit coupling", "program": "dft", "known_error": "In our tests on 11 semiconductors with no atom heavier than tellurium, r²SCAN's split-off energies were typically 5% under the measured ones (in Carrier and Wei, arXiv:cond-mat/0403409), while its gaps are usually too narrow, and its spin splittings have had only one test against measurement (Sakano et al., arXiv:1205.3005)."}, "notes": ["The bands, and so the gap, were made self-consistent with spin–orbit coupling, with no atom moved.", "The crystal has an inversion, which with time reversal keeps every level twofold, so no band's spins are split.", "The ground state's gap with the coupling is from another run, whose band edges were sought in another way.", "Coordinates of k are in the reciprocal axes of the conventional cell.", "The remaining notes are on the crystal's structure and ground state.", "Without spin–orbit coupling, the gap in r²SCAN+rVV10 of a halide of Tl or Pb is typically about 10% too narrow.", "With spin–orbit coupling a gap in r²SCAN+rVV10 is usually too narrow, so it needn't be nearer the real one than the gap without."], "values": {"r²SCAN_gap_without_the_coupling_eV": 4.94, "r²SCAN_gap_with_the_coupling_eV": 4.23, "valence_top_at": "Γ", "conduction_bottom_at": "zone-boundary point k = (0, 0, 1.5)", "valence_spin_splitting_meV": 0, "valence_spin_splitting_coefficient_α_eV_Å": 0, "conduction_spin_splitting_meV": 0, "conduction_spin_splitting_coefficient_α_eV_Å": 0}, "structure": {"cell": {"a": 6.601, "c": 28.169}, "sites": [["K", "3a", 0, 0, 0], ["Tl", "3b", 0, 0, 0.5], ["B", "6c", 0, 0, 0.2404], ["Br", "6c", 0, 0, 0.1692], ["Br", "18f", 0.0169, 0.4165, 0.9317]], "relaxed_in": "r²SCAN+rVV10", "starting_structure": "a calculated one from the Alexandria database"}, "ground_state": {"method": "r²SCAN+rVV10", "program": "dft", "energy_above_hull_meV_per_atom": 6, "magnetic_order": "none"}, "notes_on_the_results": {"notes": ["Without the coupling, neither edge is a threefold level that lies clear of the other bands, so no split-off energy is given."]}, "run_times": {"this_property": ["r²SCAN single point, 2 runs (12 atoms): 6 s (32 k-points) and 8 s (108 k-points) on 4 vCPUs (Intel Xeon).", "r²SCAN single point with band energies (12 atoms, 32 k-points, bands at 51 k-points): 9 s on 16 vCPUs (Intel Xeon).", "r²SCAN single point with band energies (12 atoms, 32 k-points, bands at 26 k-points): 24 s on 4 vCPUs (Intel Xeon).", "r²SCAN+SOC single point with band energies (12 atoms, 32 k-points, with a search for the band edges over many further k-points): 8 s on 16 vCPUs (Intel Xeon).", "Together these used 7.1 vCPU-minutes."]}}